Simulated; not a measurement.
{"formula": "Ca4FeSn8", "space_group": "Pmm2", "property": "altermagnetism and spin splitting", "method": {"name": "r²SCAN", "program": "dft", "known_error": "Its classing of a given order agreed with a second analysis for all 137 antiferromagnets in our tests, so it is as sure as the calculated order and structure."}, "notes": ["The values leave out spin–orbit coupling.", "The remaining notes are on the crystal's structure and ground state.", "r²SCAN puts the magnetic metals Cr, Fe and Co too low in energy beside many of their compounds, so one that has been made can seem unstable, most of all where that element is among its competing phases.", "r²SCAN can give a metal moments that are too large, or that the real one lacks, and can choose the wrong order."], "structure": {"cell": {"a": 4.516, "b": 4.67, "c": 16.394}, "sites": [["Ca", "1a", 0, 0, 0], ["Ca", "1b", 0, 0.5, 0.4881], ["Ca", "1c", 0.5, 0, 0.1851], ["Ca", "1d", 0.5, 0.5, 0.6933], ["Fe", "1a", 0, 0, 0.7904], ["Sn", "1a", 0, 0, 0.3402], ["Sn", "1a", 0, 0, 0.6345], ["Sn", "1b", 0, 0.5, 0.1568], ["Sn", "1b", 0, 0.5, 0.8603], ["Sn", "1c", 0.5, 0, 0.5173], ["Sn", "1c", 0.5, 0, 0.8578], ["Sn", "1d", 0.5, 0.5, 0.0306], ["Sn", "1d", 0.5, 0.5, 0.3305]], "relaxed_in": "r²SCAN", "starting_structure": "a calculated one from the Alexandria database"}, "values": {"is_altermagnet": false, "largest_spin_moment_within_a_sphere_μB": 2.52}, "ground_state": {"method": "r²SCAN", "program": "dft", "energy_above_hull_meV_per_atom": 134, "magnetic_order": "antiferromagnetic"}, "notes_on_the_results": {"notes": ["In the calculated order, spins are opposed in all of the Fe–Fe pairs at 4.52 Å and in all at 4.67 Å. The real crystal's pattern can be another.", "It isn't an altermagnet, since a translation takes one spin's atoms to the other's, which makes the two spins' bands the same at every k-point. None of the orders that were searched is one."]}}